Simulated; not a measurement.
{"formula": "Sc12NbC7", "space_group": "R-3", "property": "Bader charges", "method": {"name": "r²SCAN, with Bader's analysis of the density", "program": "our DFT code", "known_error": "In our tests on over 100 crystals, our DFT code's and VASP's mean charges of an element differed by 0.01 e in the median, and by about 0.3 e at most, in perchlorates, where our DFT code's match a calculation with all the electrons."}, "notes": ["Sites are numbered by element in the order of the structure's list, and are given only where an element's atoms differ by 0.05 e or more.", "A Bader charge is not an oxidation state: in a salt it's usually smaller, and in an alloy it also counts how the atoms share the space.", "Our own script averages the atoms' charges, and gives any maximum of the density on a bond between two like atoms of a non-metal or metalloid to those atoms.", "Electrons between the atoms, as in an electride, count as an atom's unless the density has a maximum there."], "caution": "Some of these results are doubtful; see the notes after them.", "structure": {"cell": {"a": 11.9, "c": 8.09}, "sites": [["Sc", "18f", 0.0298, 0.4425, 0.6577], ["Sc", "18f", 0.049, 0.8814, 0.3259], ["Nb", "3a", 0, 0, 0], ["C", "3b", 0, 0, 0.5], ["C", "18f", 0.0497, 0.8712, 0.8376]], "relaxed_in": "r²SCAN", "starting_structure": "a calculated one from the Alexandria database"}, "values": {"mean_charges_e": {"Sc": null, "Nb": 1.82, "C": -2.24}, "charges_of_unlike_sites_e": {"C1": -2.3, "C2": -2.23}, "mean_basin_volumes_Å3": {"Sc": 13.4, "Nb": 12.0, "C": 17.8}, "electrons_outside_the_atoms_per_formula_unit": null}, "ground_state": {"method": "r²SCAN", "program": "our DFT code", "energy_above_hull_meV_per_atom": 29, "magnetic_order": "none"}, "notes_on_the_results": {"notes": ["The density has maxima away from the nuclei, whose 3.28 electrons per formula unit belong to no atom.", "Some are so faint that a small change of the density could remove them. Sc has +1.43 e with them and about +1.15 without, so its charge is not settled.", "The basins leave out 10% of the cell, where the density is under 0.001 electrons per bohr³ or belongs to no atom."]}, "run_times": {"this_property": ["Our DFT code, r²SCAN single point with Bader charges (20 atoms, 7×7×7 k-mesh): 25 s on 16 vCPUs (AMD EPYC)."]}}